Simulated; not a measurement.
{"formula": "Yb3Pd", "space_group": "Pnma", "property": "dilute substitutional solute", "of": {"solute": "Ba"}, "method": {"name": "r²SCAN supercell, relaxed in a fixed cell and corrected for its strain", "program": "dft", "known_error": "In pure non-magnetic metals, plain r²SCAN missed 22 measured heats of solution by 0.13 eV on average and up to 0.5, 32 changes of volume by 0.6 Å³ and up to 3.8, with transition metals' the worst, and 18 bindings with a vacancy by 0.07 eV and up to 0.2, and all three heats at saturation were 0.3 to 0.7 eV too high; no compound was checked."}, "notes": ["One atom of Ba took the place of one of Yb or Pd in a supercell of 48 atoms that repeats every 9.8 Å, and the atoms were relaxed in the fixed cell. Each of three unlike sites was calculated.", "An element's sites are numbered in the order in which the structure lists them.", "The values leave out spin–orbit coupling.", "The remaining notes are on the crystal's structure and ground state.", "r²SCAN binds trivalent Yb too weakly, by about 0.6 eV for each Yb atom beyond its usual error, and divalent YbCl₂ by 0.4, in our tests against measurement. It also puts Yb's filled 4f levels too high, which narrows the gap of a compound of divalent Yb or closes it."], "caution": "The crystal's structure or ground state is in some doubt; see the notes after the results.", "values": {"replaces": "Yb", "site": ["Yb", "4c", 0.0349, 0.25, 0.1334], "heat_of_solution_from_its_element_eV": 0.67, "chemical_potential_of_the_replaced_atom_for_that_heat_from_its_element_eV": -0.05, "heat_of_solution_at_saturation_eV": 0.67, "change_of_volume_Å3_per_solute_atom": 15.6}, "structure": {"cell": {"a": 7.525, "b": 9.383, "c": 6.346}, "sites": [["Yb", "4c", 0.0349, 0.25, 0.1334], ["Yb", "8d", 0.1757, 0.0616, 0.6583], ["Pd", "4c", 0.3799, 0.25, 0.9462]], "relaxed_in": "r²SCAN", "starting_structure": "a calculated one from the Materials Project"}, "ground_state": {"method": "r²SCAN", "program": "dft", "energy_above_hull_meV_per_atom": 0, "magnetic_order": "none"}, "notes_on_the_results": {"notes": ["Its heat of solution on Yb1 is 0.67 eV, counted from bcc Ba (space group Im-3m). That is for the growth of the host that favours the solute most, with a chemical potential, counted from the element at 0 K, of −0.05 eV for Yb, in equilibrium with solid Yb₅Pd₂ from the Materials Project. The heat would be 0.74 eV on Yb2 and 1.90 eV on Pd, in the growth that favours each. So those differences needn't be site preferences. The Ba prefers the site of Yb1 to that of Pd by 1.37 eV where the host is grown poorest in Yb, and the site of Yb1 to that of Pd by 1.18 eV where it is poorest in Pd. None of the compounds of Ba that were calculated would form first in that growth, so the heat at saturation is the same. The higher the heat at saturation, the less dissolves.", "With the Ba on Yb1, relaxing moves the nearest atoms: 2 Pd by 0.19 Å outwards on average. The Ba ends 0.10 Å off the site, and as nearest neighbours has 2 Pd at 3.06 to 3.16 Å and 2 Yb at 3.66 Å. By the cell's stress and the host's bulk modulus, each atom of Ba would swell the crystal by 15.6 Å³, or 56% of a mean atom's volume. For the fixed cell's strain, 0.02 eV has been taken off its energy there. This state has no moments, and no run started with one on the solute.", "On Yb2 the Ba would change the volume by +16.6 Å³, and has 3 Pd at 3.10 to 3.40 Å and 6 Yb at 3.59 to 3.68 Å. On Pd it would change the volume by +27.4 Å³, and has 9 Yb at 3.16 to 3.72 Å.", "No site between the atoms was calculated. Each cell was relaxed again after the Ba had been pushed 0.3 Å off its place, so that no symmetry could hold it. That gained no more than 0.02 eV. A lower form may still have been missed. Zero-point motion and the entropy of vibrations are left out.", "The remaining notes are on the crystal's structure and ground state.", "Spin–orbit coupling takes the ground state's density of states at the Fermi level from 0.89 to 5.93 per eV per atom. So large a change may come from a sharp peak, and is then unreliable."]}, "run_times": {"this_property": ["Choice of a supercell: 2 s on 16 vCPUs (AMD EPYC).", "r²SCAN single point, 9 runs: from 3.6 min (16 atoms, 360 k-points) to 14 min (48 atoms, 120 k-points) on 16 vCPUs (Intel Xeon), summing to 73 min.", "r²SCAN relaxation in a fixed cell, 9 runs (48 atoms, 18 k-points): from 2.5 min (4 steps) to 8.6 min (5 steps) on 16 vCPUs (Intel Xeon), summing to 41 min.", "Together these used 30 vCPU-hours.", "Its runs, timed or not, include those on the perfect crystal, but not any shared ones behind its elements' energies and its competing phases."]}}